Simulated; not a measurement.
{"formula": "CuAlSe2", "space_group": "I-42d", "property": "electronic permittivity and Born charges", "method": {"name": "HSE06 perturbation theory, with the ions held, on the structure from r²SCAN", "program": "dft", "known_error": "In our tests of HSE06 on 19 crystals without moments, the electronic permittivity was typically 2% from the measured one, and at worst 35% too low."}, "notes": ["The indices and the reflectance, at normal incidence, hold well below the gap and above the vibrations, and the polarisability is by Clausius and Mossotti's relation. A single permittivity is a mean over directions, and the single index and the reflectance follow from the mean electronic permittivity. The principal indices are listed lowest first, and the birefringence is their spread.", "Tensors have x along a and y in the plane of a and b, and a Born tensor is that of the atom at its site's listed position, with a row for each direction of the field.", "The structure's stability wasn't tested in HSE06.", "The remaining notes are on the crystal's structure and ground state.", "r²SCAN puts Cu's and Ag's filled d levels too high, so such a compound's gap is typically 0.6 to 1.1 eV too narrow, and can close."], "values": {"electronic_permittivity": 6.34, "refractive_index": 2.52, "principal_refractive_indices": [2.514, 2.52, 2.52], "birefringence": 0.007, "reflectance_below_the_gap": 0.186, "electronic_polarisability_Å3_per_formula_unit": 13.2, "electronic_permittivity_tensor": [[6.35, 0, 0], [0, 6.35, 0], [0, 0, 6.32]], "born_charges_e": [{"site": "Cu", "mean": 0.86, "tensor": [[0.89, -0.04, 0], [0.04, 0.89, 0], [0, 0, 0.81]]}, {"site": "Al", "mean": 2.54, "tensor": [[2.48, -0.13, 0], [0.13, 2.48, 0], [0, 0, 2.66]]}, {"site": "Se", "mean": -1.7, "tensor": [[-1.57, 0, 0], [0, -1.8, 0.56], [0, 0.52, -1.74]]}]}, "measured": ["Measured: electronic permittivity 6.3 (chalcopyrite, from refractive index squared).", "Measured: refractive index 2.6 (chalcopyrite)."], "structure": {"cell": {"a": 5.595, "c": 11.046}, "sites": [["Cu", "4a", 0, 0, 0], ["Al", "4b", 0, 0, 0.5], ["Se", "8d", 0.2526, 0.25, 0.125]], "relaxed_in": "r²SCAN", "starting_structure": "a measured one from the Crystallography Open Database"}, "ground_state": {"method": "r²SCAN", "program": "dft", "energy_above_hull_meV_per_atom": 0, "magnetic_order": "none"}, "notes_on_the_results": {"notes": ["The field's k-mesh was a little too coarse. So the response is corrected by two thirds of the change that r²SCAN shows from that mesh to a converged one, since HSE06's electronic permittivity changed by about that share in our tests. Uncorrected, its mean is 6.28."]}, "run_times": {"this_property": ["HSE06 single point (8 atoms, 32 k-points): 28 s on 16 vCPUs (AMD EPYC).", "HSE06 DFPT permittivity and Born charges with their ground state, 2 runs (8 atoms): 7.9 min (32 k-points) and 14 min (5×5×5 k-mesh) on 16 vCPUs.", "r²SCAN DFPT permittivity and Born charges with their ground state, 2 runs (8 atoms, 5×5×5 k-mesh): 66 s (6×6×6 k-mesh for the field's response in a reduced basis) and 98 s on 16 vCPUs (AMD EPYC).", "Together these used 6.7 vCPU-hours."]}}